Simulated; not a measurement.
{"step": "Co(CH2CHCH2)(CO)3* → Co(CO)3* + CH2CHCH2*", "covered_by": "Cl*, 12 in the cell, or 8.1 a nm²", "face": "CoSi₂(111)", "about": "Part of a network of reactions for the thermal atomic layer deposition of CoSi2 on itself. The slab was cut from the crystal at rev-vdW-DF2's lattice (a = 5.349 Å), and is 10.7 Å thick, with its lowest 50% of atoms held and Si outermost. In rev-vdW-DF2 it had the lowest surface energy of 18 endings of 9 low-index faces that aren't polar, each in its smallest cell, at chemical potentials midway between those of the film's equilibria with its two neighbouring solids. In rev-vdW-DF2's tests of this slab with Cl, CO and an adatom, a finer k-mesh than the energies' moved an energy of adsorption by up to 0.02 eV (1.6%), a wider cell (where the site was the same) by 0.01 eV (1.2%), and more held layers by 0.09 eV (7.5%), where the percentages are of those energies' mean size.", "method": "Plane-wave PAW DFT in our DFT code. rev-vdW-DF2 made the structures and vibrations, from starts that learned potentials proposed, and r²SCAN+rVV10, optB88-vdW and RPBE are single points on those structures. optB88-vdW is close kin to rev-vdW-DF2, so their agreement shows little. RPBE has no dispersion, so it binds large fragments too weakly, to the slab and to each other. A star marks what is adsorbed. Energies are electronic, with no zero-point energy unless they say so. PET-MAD ran with D3 dispersion. The slab is Co48Si96, with its lowest 72 atoms held, in a cell of 1.49 nm² by 30 Å, with a dipole correction. Its k-mesh is 2×2 shifted for structures and 3×3 shifted for energies, which are extrapolated from a Gaussian smearing of 0.2 eV. Each energy had a search for lower electronic states. rev-vdW-DF2's also tested for a magnet, and the other methods have spin only where it found one. In a bond or a structure the slab's atoms are marked (s) and the layer's (l), and z is from the slab's highest atom under the layer alone. Atoms count as bonded within 1.22 times the sum of their covalent radii plus 0.1 Å, and hollows of different stacking aren't told apart. Wavenumbers are with the slab held still, so by the reduced mass the stretch of a bond to one of its atoms is too low, by up to about half where that atom is much the lighter. The layer is held still too, so the stretch of a heavy atom's bond to one of its light atoms can be several times too low. The layer's copies are spectators, and whatever the equation names is added to them. Every structure has that same count, which stay whole on the slab but are arranged anew, and its energy is taken against the layer alone, as its own search arranged it, which needn't be the lowest way. What is added can squeeze the spectators into the rest of a small cell, which can cost more than on a wide face at this coverage. Only a metal atom that is added, bare or in a complex, may bond to spectators, and not if one of its ligands is their like. Any other bond to one counts as another species, and so as another step. Whether such a layer would form, or last at a process's temperature, isn't tested here. Each reactant and product is at its lowest found, in a cell of its own with the whole layer. But Co(CH2CHCH2)(CO)3* was sought by landing the free molecule, so a lower form may lie behind a barrier. A path may pass through such a form, and the values still count from the given one.", "the_layer_alone_in_rev-vdW-DF2": {"copies_by_their_bonds": {"Cl to 1 Si": 12}, "it_rebuilds_the_face": "It moves atoms of the slab by up to about 0.9 Å."}, "search": "The learned potential PET-MAD began 32 scans, tried tops in 112 further arrangements of the spectators, and refined the lowest. DFT tried 2 of its lowest paths, and a lower one may exist. Moves between sites, of the spectators too, are taken to be faster than the step.", "known_errors": ["Against 15 barriers of small molecules on Ru, Rh, Ir and NiAl, derived from measurements (three are those of functionals that match molecular beams, one of them RPBE), the mean absolute error was 0.41 eV (46% of the mean size) in rev-vdW-DF2, 0.50 (55%) in r²SCAN+rVV10, 0.35 (39%) in optB88-vdW and 0.16 (18%) in RPBE. On average rev-vdW-DF2 put the 7 from the gas 0.56 eV (77%) too low, the 5 splittings on the surface 0.29 eV (31%) too low and the 3 recombinations 0.28 eV (22%) too high. In rev-vdW-DF2, 29 differences between them of over 0.2 eV (0.87 on average) were 58% off, and 86% had the right sign. So rev-vdW-DF2 missed our pass mark (0.2 eV and 25%, with differences under 50% off and 85% right in sign). RPBE met it. Trends between faces are barely tested. No measured case had a halogen, a precursor or a large ligand, or was on Mo or a silicide.", "In all 26 whole reactions that were checked against tabulated enthalpies (of metal halides, carbonyls and RuO₄), all four methods put the way from the gaseous precursor to the film too far uphill, by a mean 1.6 to 1.9 eV a molecule (47% to 57% of the mean size). Their spread doesn't show this error, and how it's shared among the steps is unknown.", "That check is of clean faces. Among spectators only two values were checked, water's binding among O on Ru and CO's barrier to burning among O on Rh (with 0.44 of a layer, against the measured 0.5), and the mean absolute error was 0.18 eV (20% of the mean size) in rev-vdW-DF2, 0.33 (37%) in r²SCAN+rVV10, 0.18 (21%) in optB88-vdW and 0.27 (30%) in RPBE. These are too few for a pass.", "A lower arrangement may exist. A fragment that is no step's reactant has seldom had such a start.", "Of 161 random states and tops on covered faces, a search twice as long from another seed found one lower by over 0.1 eV for 29 (18%), by 1.12 eV at most, and only a higher one for 25. It found one for 1 of the 2 that had none.", "In 14 random cases with no spin in the narrower cells, VASP's r²SCAN+rVV10 gave the saddles' heights over their two ends within 0.008 eV of this program's on average (1.0% of their mean size), and 0.04 eV at worst."], "outcome": "The top is a saddle that was converged on DFT's forces, with a negative curvature along its mode. DFT relaxations from its two sides gave the structures before and after it. Those could stop at 0.05 eV/Å, so either may be a shelf and no true minimum.", "top_above_the_reactants_eV": {"covered": {"rev-vdW-DF2": 2.28, "r²SCAN+rVV10": 2.1, "optB88-vdW": 2.22, "RPBE": 3.2, "range": "1.10 eV, 45% of their mean size (0.18 eV without RPBE)"}, "clean": {"rev-vdW-DF2": 0.87, "r²SCAN+rVV10": 0.89, "optB88-vdW": 0.86, "RPBE": 1.08}}, "top_above_the_free_molecule_eV": {"covered": {"rev-vdW-DF2": 1.86, "r²SCAN+rVV10": 1.62, "optB88-vdW": 1.63, "RPBE": 3.35, "range": "1.73 eV, 82% of their mean size (0.24 eV without RPBE)", "signs": "agree"}, "clean": {"rev-vdW-DF2": 0.31, "r²SCAN+rVV10": 0.27, "optB88-vdW": 0.17, "RPBE": 1.37}}, "rates": {"about": "By transition-state theory, at kT/h over the highest in free energy of the top and the two sides, with no tunnelling, diffusion or count of equivalent paths. Where two fragments meet, a constant is per site, and is to be multiplied by both coverages. The adsorbate's atoms vibrate harmonically on a rigid slab, with imaginary modes and those under 50 cm⁻¹ raised to that, which understates the entropy of what is loosely bound. They leave out the layer's own vibrations and the entropy of its arrangements. The products apart have no energy here, so no rise to them is counted.", "°C": [200, 300, 400], "forward": {"rev-vdW-DF2_zero_point_change_to_the_top_eV": -0.07, "rev-vdW-DF2_prefactor_over_the_top_at_300_°C_per_s": "8.2e+12", "log10_rate_constant_per_s": {"rev-vdW-DF2": [-10.7, -6.5, -3.6], "r²SCAN+rVV10": [-8.8, -4.9, -2.2], "optB88-vdW": [-10.1, -6.0, -3.1], "RPBE": [-20.5, -14.6, -10.5], "range": [11.7, 9.7, 8.3], "range_without_RPBE": [1.9, 1.6, 1.4]}}, "from_the_gas": {"about": "Of an ideal gas that is trapped at every collision, and then either leaves or takes this step, on 15 sites a nm². It assumes a free way to where the path begins, which may be a ready hole in the layer, so the real chance may be orders of magnitude lower.", "collisions_per_site_and_s_at_10_Pa": [6000.0, 5400.0, 5000.0], "log10_chance_per_collision_if_the_way_in_is_free": {"rev-vdW-DF2": [-24.0, -20.4, -17.8], "r²SCAN+rVV10": [-21.4, -18.3, -16.0], "optB88-vdW": [-21.6, -18.4, -16.1], "RPBE": [-39.9, -33.5, -29.0], "range": [18.5, 15.2, 13.0], "range_without_RPBE": [2.6, 2.1, 1.8]}}}, "in_rev-vdW-DF2": {"apart": {"Co(CH2CHCH2)(CO)3*": "it lies clear of the slab"}, "along_the_path": {"before": {"eV_against_the_top_on_the_structures_mesh": -0.64, "parting_Co1–C5_Å": 2.19, "bonded": "C to 1 Si; Co to a spectator's Cl"}, "top": {"eV_against_the_top_on_the_structures_mesh": 0.0, "parting_Co1–C5_Å": 2.85, "bonded": "C to 1 Si; Co to a spectator's Cl"}, "after": {"eV_against_the_top_on_the_structures_mesh": -0.13, "parting_Co1–C5_Å": 4.03, "bonded": "C to 1 Si; Co to a spectator's Cl"}}, "at_the_top": {"bonds_to_the_slab_Å": {"C7–Si(s)": [1.91]}, "own_bonds_Å": {"C2–C5": 1.35, "C5–C7": 1.48, "Co1–C10": 1.8, "C10–O11": 1.15, "Co1–C12": 1.79, "C12–O13": 1.15, "Co1–C14": 1.78, "C14–O15": 1.15}, "bader_charge_e": -0.29, "bader_charges_e": {"Co1": 0.72, "C2": -0.03, "C5": -0.06, "C7": -0.65, "C10": 0.92, "O11": -1.1, "C12": 0.92, "O13": -1.1, "C14": 0.97, "O15": -1.1}, "work_function_eV": {"the_layer_alone": 5.96, "with_it": 5.64}, "moment_of_the_cell_μB": 1.03, "wavenumbers_cm-1": "435i 25 27 31 47 55 70 78 84 90 107 131 181 248 251 310 323 349 400 426 454 473 495 504 524 648 740 919 936 975 1059 1129 1185 1289 1369 1412 1581 1975 1986 1993 2949 3019 3040 3084 3132", "to_the_nearest_spectators_Å": ["Co1–Cl(l) 2.40", "H6–Cl(l) 2.49", "H9–Cl(l) 2.49"], "structure_Å": "Co1 0.00 0.00 4.32; C2 -2.43 -2.28 4.39; H3 -3.42 -1.90 4.65; H4 -1.96 -2.98 5.08; C5 -1.81 -1.92 3.25; H6 -0.85 -2.36 3.01; C7 -2.41 -1.00 2.24; H8 -3.40 -0.65 2.56; H9 -1.78 -0.11 2.10; C10 -1.47 0.87 4.88; O11 -2.34 1.43 5.39; C12 0.70 -1.29 5.34; O13 1.13 -2.04 6.11; C14 1.17 1.28 4.71; O15 1.90 2.10 5.06; Si(s) -2.67 -1.74 0.50; Cl(l) 0.80 -0.35 2.08; Cl(l) 0.34 -4.34 2.05; Cl(l) -3.07 2.01 1.98"}}, "notes": ["On the clean face, the reactants are still whole on both sides of the saddle, so it only changes how they're bound.", "In RPBE the reactant lies above the free molecule at this structure, so barriers and rates from that state mean little there."], "doubts": ["Some of these results are doubtful; see the notes after them."], "notes_on_the_results": {"doubts": ["Co(CH2CHCH2)(CO)3*, with the layer, moves an atom of the slab by about 0.95 Å, so it doesn't simply lie on the face as that was cut.", "The top, with the layer, moves an atom of the slab by about 1.01 Å, so it doesn't simply lie on the face as that was cut."]}, "run_times": ["a search for a fragment's layers with the learned potential PET-MAD (168 atoms): 7,749 s on 16 vCPUs (AMD EPYC).", "anneals by molecular dynamics, and relaxations with a learned potential, and not DFT (156 atoms): 83 s on one shared H100.", "relaxations with a learned potential, and not DFT (156 atoms): 1 s on one shared H100.", "rev-vdW-DF2 relaxation of a slab in our DFT code, 5 runs (156 atoms): 94 to 517 s each on 16 vCPUs (AMD EPYC, Intel Xeon).", "rev-vdW-DF2 single point on a slab in our DFT code, with a search for lower electronic states, 3 runs (156 atoms): 70 to 935 s each on 16 vCPUs (AMD EPYC, Intel Xeon).", "a search for a fragment's poses with the learned potential PET-MAD (159 atoms): 2,189 s on 16 vCPUs (AMD EPYC).", "a search for a step's saddles with the learned potential PET-MAD, 2 runs (159 to 171 atoms): 5,048 to 6,759 s each on 16 vCPUs (AMD EPYC).", "a search for a fragment's poses among spectators with the learned potential PET-MAD (171 atoms): 1,758 s on 16 vCPUs (Intel Xeon).", "rev-vdW-DF2 search for a saddle and its ends in our DFT code, with the learned potential PET-MAD choosing the steps (171 atoms): 10,692 s on 16 vCPUs (Intel Xeon).", "r²SCAN+rVV10 single point on a slab in our DFT code, with a search for lower electronic states (156 atoms): 263 s on 16 vCPUs (AMD EPYC).", "optB88-vdW single point on a slab in our DFT code, with a search for lower electronic states (156 atoms): 88 s on 16 vCPUs (AMD EPYC).", "RPBE single point on a slab in our DFT code, with a search for lower electronic states (156 atoms): 64 s on 16 vCPUs (AMD EPYC).", "rev-vdW-DF2 single point on a slab in our DFT code, with a search for lower electronic states (171 atoms): 430 s on 32 vCPUs (AMD EPYC).", "r²SCAN+rVV10 single point on a slab in our DFT code, with a search for lower electronic states (171 atoms): 724 s on 32 vCPUs (AMD EPYC).", "optB88-vdW single point on a slab in our DFT code, with a search for lower electronic states (171 atoms): 457 s on 32 vCPUs (AMD EPYC).", "RPBE single point on a slab in our DFT code, with a search for lower electronic states (171 atoms): 310 s on 32 vCPUs (AMD EPYC).", "rev-vdW-DF2 force constants of an adsorbate by finite differences in our DFT code, 3 runs (171 atoms): 1,722 to 3,390 s each on 16 vCPUs (AMD EPYC, Intel Xeon)."]}